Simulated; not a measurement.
{"formula": "KGeNbO5", "space_group": "C2/c", "property": "relaxed structure and formation energy", "method": {"name": "r²SCAN", "program": "dft", "known_error": "On oxides and halides in our tests, it missed measured formation enthalpies by 0.07 eV per atom and volumes by 1% on average. Its competing phases and elements may have used any of our builds. Put on one zero, their energies agreed within 0.13 meV per atom in nine of ten, but about one magnetic run in fifty ended in another state."}, "notes": ["A learned potential took the relaxation's first steps, and DFT finished it. No distortion of lower symmetry was looked for, except any that an order of spins or orbitals brings, so the crystal may be unstable against one.", "The hull is built from a list of measured and predicted phases of these elements, in the same method. Most of those were relaxed by a learned potential and then loosely by DFT, which in a few left the potential's cell as it was.", "In our tests the cohesive energies of 22 transition metals missed by 0.4 eV per atom on average, and a compound carries its elements' errors in proportion.", "A label such as O1 counts that element's sites, in the structure's order.", "The formation energy is relative to bcc K, diamond Ge, bcc Nb and O₂ molecules.", "Our list of phases has no other structure of this formula, so none was compared.", "In a wide-gap oxide of Ti, V, Nb, Ta, Mo or W, the gap in r²SCAN is typically 0 to 15% below the measured edge of absorption, by our tests."], "structure": {"cell": {"a": 7.046, "b": 9.225, "c": 7.499, "beta": 115.39}, "sites": [["K", "4e", 0, 0.3294, 0.25], ["Ge", "4e", 0, 0.688, 0.25], ["Nb", "4a", 0, 0, 0], ["O", "4e", 0, 0.0542, 0.25], ["O", "8f", 0.0866, 0.2018, 0.608], ["O", "8f", 0.2035, 0.4282, 0.9019]], "relaxed_in": "r²SCAN", "before_relaxation": {"source": "a calculated one from the Alexandria database", "space_group": "C2/c", "cell": {"a": 7.179, "b": 9.348, "c": 7.636, "beta": 115.86}, "sites": [["K", "4e", 0, 0.328, 0.25], ["Ge", "4e", 0, 0.6879, 0.25], ["Nb", "4a", 0, 0, 0], ["O", "4e", 0, 0.0531, 0.25], ["O", "8f", 0.0846, 0.203, 0.6074], ["O", "8f", 0.2033, 0.4297, 0.8985]]}}, "values": {"formation_energy_eV_per_atom": -2.397, "energy_above_hull_meV_per_atom": 20, "cohesive_energy_eV_per_atom": 5.57, "band_gap_eV": 3.36, "gap_is_direct": false, "least_direct_gap_eV": 3.44, "density_g_per_cm3": 4.29, "volume_Å3_per_atom": 13.76, "magnetic_order": "none", "dimensions_of_bonding": 3, "is_polar": false, "nearest_neighbours_Å": {"Ge–O": 1.76, "Nb–O": 1.94, "K–O": 2.54}, "neighbours": {"K": "7 O at 2.54 to 2.75 Å", "Ge": "4 O at 1.76 Å [GeO₄ tetrahedron]", "Nb": "6 O (2 at 1.94, 2 at 2.01 and 2 at 2.02 Å) [NbO₆ octahedron, angles 86 to 94°]", "O1": "2 Nb at 1.94 Å (150° apart) and 1 K at 2.54 Å", "O2": "1 Ge at 1.76 Å, 1 Nb at 2.02 Å (Ge–O–Nb 131°) and 2 K at 2.65 and 2.75 Å", "O3": "1 Ge at 1.76 Å, 1 Nb at 2.01 Å (Ge–O–Nb 150°) and 1 K at 2.64 Å"}, "shortest_distances_of_other_pairs_Å": {"K–Ge": 3.31, "Ge–Nb": 3.44, "K–Nb": 3.57, "Nb–Nb": 3.75}, "lowest_mixture_of_other_formulas": [{"formula": "KNbO3", "space_group": "R3m", "share_of_atoms": 0.625, "formation_energy_eV_per_atom": -2.777, "structure_is_from": "the Materials Project"}, {"formula": "GeO2", "space_group": "P4_2/mnm", "share_of_atoms": 0.375, "formation_energy_eV_per_atom": -1.818, "structure_is_from": "the Materials Project"}], "energy_above_that_mixture_meV_per_atom": 20}, "notes_on_the_results": {"notes": ["Through its 4 O, Ge shares corners with 4 Nb. Through its 6 O, Nb shares corners with 4 Ge and 2 Nb (Nb–O–Nb 150°). That count leaves out K.", "No moments survive from a start with parallel spins.", "The band gap is indirect, from a point near k = (0.42, 0.01, −0.12) to Γ. The least direct gap lies at Γ. Here k is in the reciprocal axes of the conventional cell."]}, "run_times": {"relaxation_and_ground_state": ["The learned potential PET-MAD, first guess at the structure, which DFT may not use (16 atoms): 10 s on 4 vCPUs (AMD EPYC).", "r²SCAN single point (16 atoms, 45 k-points, spin-polarised): 26 s on 4 vCPUs (Intel Xeon).", "r²SCAN single point (16 atoms, 175 k-points): 6 s on 16 vCPUs (Intel Xeon).", "r²SCAN relaxation (16 atoms, 45 k-points, 4 steps): 4 s on 16 vCPUs (AMD EPYC).", "r²SCAN single point with band energies (16 atoms, 45 k-points, bands at 119 k-points): 5 s on 16 vCPUs (AMD EPYC).", "r²SCAN single point with band energies, 2 runs (16 atoms, 45 k-points): 20 s (bands at 17 k-points) and 22 s (bands at 22 k-points) on 4 vCPUs (Intel Xeon).", "Together these used 9.2 vCPU-minutes."]}}